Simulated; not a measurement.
{"formula": "Pt2B", "space_group": "Fddd", "property": "plasma frequency and Fermi velocity", "method": {"name": "r²SCAN", "program": "The DFT code and BoltzTraP2 26.3.1", "known_error": "In our tests on 28 metals, its plasma frequencies missed the measured ones by 13% in the median and were mostly too high, most of all in the magnets Fe and FeSn, at 1.7 and 2.6 times the measured."}, "notes": ["BoltzTraP2 interpolated the bands from 1544 irreducible k-points. The sums over the Fermi surface are at 300 K, without spin–orbit coupling. The plasma frequency is Drude's, unscreened. All electrons are taken to have one mean free path λ, which isn't calculated. Correlations that make electrons heavier are left out."], "caution": "The crystal's structure or ground state is in some doubt; see the notes after the results.", "values": {"plasma_frequency_eV": 5.58, "rms_fermi_velocity_1e5_m_per_s": 7.57, "resistivity_times_mean_free_path_1e-16_ohm_m2": 13.1, "lowest_plasma_frequency_eV": 5.42, "highest_plasma_frequency_eV": 5.87, "resistivity_times_mean_free_path_along_best_axis_1e-16_ohm_m2": 13.0, "resistivity_times_mean_free_path_along_worst_axis_1e-16_ohm_m2": 13.2}, "structure": {"origin_choice": 2, "cell": {"a": 6.693, "b": 8.708, "c": 10.797}, "sites": [["Pt", "32h", 0.0832, 0.3449, 0.0002], ["B", "16g", 0.125, 0.125, 0.3414]], "relaxed_in": "r²SCAN", "starting_structure": "a calculated one from the Alexandria database"}, "ground_state": {"method": "r²SCAN", "program": "dft", "energy_above_hull_meV_per_atom": 16, "magnetic_order": "none"}, "notes_on_the_results": {"notes": ["The plasma frequency is 5.87 eV along c, 5.44 along a and 5.42 along b, with a root mean square of 5.58. On their own k-mesh, these sums have 0.27 states per eV and atom at the Fermi level.", "The resistivity times λ is 13.0 × 10⁻¹⁶ Ω m² along b, 13.0 along a and 13.2 along c, with a harmonic mean of 13.1.", "The remaining notes are on the crystal's structure and ground state.", "The crystal lies 16 meV per atom above another structure of this formula, one built by analogy with a form of Pd₂B, in space group Pnnm."]}, "run_times": {"this_property": ["r²SCAN single point with band energies, 8 runs (12 atoms, 288 k-points): from 8 s (bands at 251 k-points) to 30 s (bands at 772 k-points) on 16 vCPUs (AMD EPYC), summing to 2.4 min.", "BoltzTraP2, band interpolation and Boltzmann transport, 4 runs (12 atoms, 6 bands): from 16 s (619 irreducible k-points) to 31 s (1,544 irreducible k-points) on 4 vCPUs (AMD EPYC), summing to 83 s.", "Together these used 43 vCPU-minutes."]}}